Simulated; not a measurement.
{"series": "Core levels of the products of the adsorption of CF3COOH on the metals, nitrides and oxides that meet in selective deposition", "what_changes": "the surface", "about": "These values are gathered from the members' own records, and the series may have further members that aren't given here. A pair of members is compared in the methods that have both. The methods disagree on it if two put it in opposite orders, each by more than any stated margin, and it's otherwise too close to tell if one is within that margin. Signs are counted likewise. A percentage is null where the mean size is within the margin. Agreement between methods doesn't show that they're right.", "quantities": [{"quantity": "O 1s binding energy from the Fermi level, in eV", "methods_and_checks": ["Plane-wave PAW DFT in VASP 6.6.1, as the difference of total energies with and without a core hole, corrected on a surface for the hole's periodic images. Each functional takes the same structure, which r²SCAN+rVV10 in our DFT code relaxed, mostly from a learned potential's proposal. Each element's binding energies are tied to one measured line, so the functionals' agreement on their size shows little, and it's their changes between members that test them. The runs have a frozen core, and on our test molecules r²SCAN's 2p shifts of Al, Si, P and S were on average 6 to 7% larger than all-electron PySCF's, by up to 0.6 eV, and some metals' were off by as large a share or more. A small shift whose initial- and final-state parts nearly cancel can be off by a larger one. A member with unlike atoms of an element gives the sort that its note names. Unless the quantity names an element, that atom can be of another element from one member to the next, as the one that binds comes first. Outside metals each face has its own zero, its vacuum level, so a change of binding energy between faces includes that of their potentials, and spectra wouldn't show it as it stands. Members can differ in their site and coverage, and their own records have the known errors."], "members": [{"member": "Mo(110), with half a layer of O in threefold hollows (2×1)", "note": "1s of O in C2F3O2, bonded to C, and to 3 Mo of the surface; its sort is unchecked against measurements", "r²SCAN": 532.34, "RPBE": 532.27, "PBEsol": 532.46}, {"member": "bare TiN(100)", "note": "1s of O in C2F3O2, bonded to C, and to Ti of the surface; its sort is unchecked against measurements", "r²SCAN": 532.31, "RPBE": 532.13, "PBEsol": 532.26}], "agreement": {"margin": 0.1, "all methods": {"on_each_member's_sign": {"agree": 2, "disagree": 0}, "on_each_pair's_order": {"agree": 0, "disagree": 0, "too_close_to_tell": 1}}, "RPBE against r²SCAN": {"on_each_member's_sign": {"agree": 2, "disagree": 0}, "on_each_pair's_order": {"agree": 0, "disagree": 0, "too_close_to_tell": 1}, "mean_difference": -0.125, "mean_absolute_difference_as_percent_of_the_mean_size": 0.0, "mean_absolute_difference_in_changes_between_members_as_percent_of_their_mean_size": null}, "PBEsol against r²SCAN": {"on_each_member's_sign": {"agree": 2, "disagree": 0}, "on_each_pair's_order": {"agree": 0, "disagree": 0, "too_close_to_tell": 1}, "mean_difference": 0.035, "mean_absolute_difference_as_percent_of_the_mean_size": 0.0, "mean_absolute_difference_in_changes_between_members_as_percent_of_their_mean_size": null}}}, {"quantity": "shift from free CF3COOH's O bonded to C, in eV", "methods_and_checks": ["Plane-wave PAW DFT in VASP 6.6.1, as the difference of total energies with and without a core hole, corrected on a surface for the hole's periodic images. Each functional takes the same structure, which r²SCAN+rVV10 in our DFT code relaxed, mostly from a learned potential's proposal. Each element's binding energies are tied to one measured line, so the functionals' agreement on their size shows little, and it's their changes between members that test them. The runs have a frozen core, and on our test molecules r²SCAN's 2p shifts of Al, Si, P and S were on average 6 to 7% larger than all-electron PySCF's, by up to 0.6 eV, and some metals' were off by as large a share or more. A small shift whose initial- and final-state parts nearly cancel can be off by a larger one. A member with unlike atoms of an element gives the sort that its note names. Unless the quantity names an element, that atom can be of another element from one member to the next, as the one that binds comes first. Outside metals each face has its own zero, its vacuum level, so a change of binding energy between faces includes that of their potentials, and spectra wouldn't show it as it stands. Members can differ in their site and coverage, and their own records have the known errors."], "members": [{"member": "Mo(110), with half a layer of O in threefold hollows (2×1)", "note": "1s of O in C2F3O2, bonded to C, and to 3 Mo of the surface; counted from free CF3COOH's O bonded to C; its sort is unchecked against measurements", "RPBE": -2.11, "PBEsol": -1.87}, {"member": "bare TiN(100)", "note": "1s of O in C2F3O2, bonded to C, and to Ti of the surface; counted from free CF3COOH's O bonded to C; its sort is unchecked against measurements", "r²SCAN": -4.44, "RPBE": -4.52, "PBEsol": -4.32}, {"member": "Si(100)-(2×1), with one H on each dimer atom", "note": "1s of O in C2HF3O2, bonded to C, and to Si of the surface; counted from free CF3COOH's O bonded to C", "HSE06": -2.77, "PBEsol": -2.68}, {"member": "β-Si₃N₄(0001) with 6.0 NH₂ and 6.0 NH per nm²", "note": "1s of O in C2F3O2 (which has no bond to the surface), bonded to C; counted from free CF3COOH's O bonded to C; its sort is unchecked against measurements", "r²SCAN": -4.27, "HSE06": -4.36, "PBEsol": -4.22}, {"member": "hydroxylated monoclinic HfO₂(-111), with 2.3 terminal OH and 2.3 bridging OH per nm²", "note": "1s of O in C2F3O2, bonded to C, and to Hf of the surface; counted from free CF3COOH's O bonded to C; its sort is unchecked against measurements", "r²SCAN": -1.77, "HSE06": -1.8, "PBEsol": -1.82}, {"member": "α-cristobalite SiO₂(101) with 2.4 OSiMe₃ and 2.4 OH per nm²", "note": "1s of O in C2HF3O2, bonded to C, and to Si of the surface; counted from free CF3COOH's O bonded to C; its sort is unchecked against measurements", "HSE06": -2.39, "PBEsol": -2.35}]}, {"quantity": "F 1s binding energy from the Fermi level, in eV", "methods_and_checks": ["Plane-wave PAW DFT in VASP 6.6.1, as the difference of total energies with and without a core hole, corrected on a surface for the hole's periodic images. Each functional takes the same structure, which r²SCAN+rVV10 in our DFT code relaxed, mostly from a learned potential's proposal. Each element's binding energies are tied to one measured line, so the functionals' agreement on their size shows little, and it's their changes between members that test them. The runs have a frozen core, and on our test molecules r²SCAN's 2p shifts of Al, Si, P and S were on average 6 to 7% larger than all-electron PySCF's, by up to 0.6 eV, and some metals' were off by as large a share or more. A small shift whose initial- and final-state parts nearly cancel can be off by a larger one. A member with unlike atoms of an element gives the sort that its note names. Unless the quantity names an element, that atom can be of another element from one member to the next, as the one that binds comes first. Outside metals each face has its own zero, its vacuum level, so a change of binding energy between faces includes that of their potentials, and spectra wouldn't show it as it stands. Members can differ in their site and coverage, and their own records have the known errors."], "members": [{"member": "Mo(110), with half a layer of O in threefold hollows (2×1)", "note": "1s of F in C2F3O2, bonded to C; its sort is unchecked against measurements", "r²SCAN": 688.06, "RPBE": 688.0, "PBEsol": 687.99}, {"member": "bare TiN(100)", "note": "1s of F in C2F3O2, bonded to C; its own record has a doubt; its sort is unchecked against measurements. With a hole in every cell the work function is under 2 eV, so the species probably draws too many electrons.", "r²SCAN": 689.16, "RPBE": 688.96, "PBEsol": 688.94}], "agreement": {"margin": 0.1, "all methods": {"on_each_member's_sign": {"agree": 2, "disagree": 0}, "on_each_pair's_order": {"agree": 1, "disagree": 0}}, "RPBE against r²SCAN": {"on_each_member's_sign": {"agree": 2, "disagree": 0}, "on_each_pair's_order": {"agree": 1, "disagree": 0}, "mean_difference": -0.13, "mean_absolute_difference_as_percent_of_the_mean_size": 0.0, "mean_absolute_difference_in_changes_between_members_as_percent_of_their_mean_size": 12.7}, "PBEsol against r²SCAN": {"on_each_member's_sign": {"agree": 2, "disagree": 0}, "on_each_pair's_order": {"agree": 1, "disagree": 0}, "mean_difference": -0.145, "mean_absolute_difference_as_percent_of_the_mean_size": 0.0, "mean_absolute_difference_in_changes_between_members_as_percent_of_their_mean_size": 13.6}}}, {"quantity": "shift from free CF3COOH's F bonded to C, in eV", "methods_and_checks": ["Plane-wave PAW DFT in VASP 6.6.1, as the difference of total energies with and without a core hole, corrected on a surface for the hole's periodic images. Each functional takes the same structure, which r²SCAN+rVV10 in our DFT code relaxed, mostly from a learned potential's proposal. Each element's binding energies are tied to one measured line, so the functionals' agreement on their size shows little, and it's their changes between members that test them. The runs have a frozen core, and on our test molecules r²SCAN's 2p shifts of Al, Si, P and S were on average 6 to 7% larger than all-electron PySCF's, by up to 0.6 eV, and some metals' were off by as large a share or more. A small shift whose initial- and final-state parts nearly cancel can be off by a larger one. A member with unlike atoms of an element gives the sort that its note names. Unless the quantity names an element, that atom can be of another element from one member to the next, as the one that binds comes first. Outside metals each face has its own zero, its vacuum level, so a change of binding energy between faces includes that of their potentials, and spectra wouldn't show it as it stands. Members can differ in their site and coverage, and their own records have the known errors."], "members": [{"member": "Mo(110), with half a layer of O in threefold hollows (2×1)", "note": "1s of F in C2F3O2, bonded to C; counted from free CF3COOH's F bonded to C; its sort is unchecked against measurements", "r²SCAN": -1.42, "RPBE": -1.46, "PBEsol": -1.39}, {"member": "bare TiN(100)", "note": "1s of F in C2F3O2, bonded to C; counted from free CF3COOH's F bonded to C; its own record has a doubt; its sort is unchecked against measurements. With a hole in every cell the work function is under 2 eV, so the species probably draws too many electrons.", "r²SCAN": -2.71, "RPBE": -2.78, "PBEsol": -2.7}, {"member": "Si(100)-(2×1), with one H on each dimer atom", "note": "1s of F in C2HF3O2, bonded to C; counted from free CF3COOH's F bonded to C", "r²SCAN": -1.86, "HSE06": -1.92, "PBEsol": -1.86}, {"member": "β-Si₃N₄(0001) with 6.0 NH₂ and 6.0 NH per nm²", "note": "1s of F in C2F3O2 (which has no bond to the surface), bonded to C; counted from free CF3COOH's F bonded to C; its sort is unchecked against measurements", "r²SCAN": -2.53, "HSE06": -2.53, "PBEsol": -2.52}, {"member": "hydroxylated monoclinic HfO₂(-111), with 2.3 terminal OH and 2.3 bridging OH per nm²", "note": "1s of F in C2F3O2, bonded to C; counted from free CF3COOH's F bonded to C; its sort is unchecked against measurements", "r²SCAN": -1.02, "HSE06": -1.0, "PBEsol": -1.07}, {"member": "α-cristobalite SiO₂(101) with 2.4 OSiMe₃ and 2.4 OH per nm²", "note": "1s of F in C2HF3O2, bonded to C; counted from free CF3COOH's F bonded to C; its sort is unchecked against measurements", "r²SCAN": -1.54, "HSE06": -1.58, "PBEsol": -1.57}], "agreement": {"margin": 0.1, "all methods": {"on_each_member's_sign": {"agree": 6, "disagree": 0}, "on_each_pair's_order": {"agree": 15, "disagree": 0}}, "PBEsol against r²SCAN": {"on_each_member's_sign": {"agree": 6, "disagree": 0}, "on_each_pair's_order": {"agree": 15, "disagree": 0}, "mean_difference": -0.005, "mean_absolute_difference_as_percent_of_the_mean_size": 1.2, "mean_absolute_difference_in_changes_between_members_as_percent_of_their_mean_size": 4.4}, "HSE06 against r²SCAN": {"on_each_member's_sign": {"agree": 4, "disagree": 0}, "on_each_pair's_order": {"agree": 6, "disagree": 0}, "mean_difference": -0.02, "mean_absolute_difference_as_percent_of_the_mean_size": 1.7, "mean_absolute_difference_in_changes_between_members_as_percent_of_their_mean_size": 5.8}, "RPBE against r²SCAN": {"on_each_member's_sign": {"agree": 2, "disagree": 0}, "on_each_pair's_order": {"agree": 1, "disagree": 0}, "mean_difference": -0.055, "mean_absolute_difference_as_percent_of_the_mean_size": 2.7, "mean_absolute_difference_in_changes_between_members_as_percent_of_their_mean_size": 2.3}}}, {"quantity": "C 1s binding energy from the Fermi level, in eV", "methods_and_checks": ["Plane-wave PAW DFT in VASP 6.6.1, as the difference of total energies with and without a core hole, corrected on a surface for the hole's periodic images. Each functional takes the same structure, which r²SCAN+rVV10 in our DFT code relaxed, mostly from a learned potential's proposal. Each element's binding energies are tied to one measured line, so the functionals' agreement on their size shows little, and it's their changes between members that test them. The runs have a frozen core, and on our test molecules r²SCAN's 2p shifts of Al, Si, P and S were on average 6 to 7% larger than all-electron PySCF's, by up to 0.6 eV, and some metals' were off by as large a share or more. A small shift whose initial- and final-state parts nearly cancel can be off by a larger one. A member with unlike atoms of an element gives the sort that its note names. Unless the quantity names an element, that atom can be of another element from one member to the next, as the one that binds comes first. Outside metals each face has its own zero, its vacuum level, so a change of binding energy between faces includes that of their potentials, and spectra wouldn't show it as it stands. Members can differ in their site and coverage, and their own records have the known errors."], "members": [{"member": "Mo(110), with half a layer of O in threefold hollows (2×1)", "note": "1s of C in C2F3O2, bonded to 2 O and C; its sort is unchecked against measurements", "r²SCAN": 287.48, "RPBE": 287.22, "PBEsol": 287.35}, {"member": "bare TiN(100)", "note": "1s of C in C2F3O2, bonded to 2 O and C; its sort is unchecked against measurements", "r²SCAN": 287.67, "RPBE": 287.45, "PBEsol": 287.58}], "agreement": {"margin": 0.1, "all methods": {"on_each_member's_sign": {"agree": 2, "disagree": 0}, "on_each_pair's_order": {"agree": 1, "disagree": 0}}, "RPBE against r²SCAN": {"on_each_member's_sign": {"agree": 2, "disagree": 0}, "on_each_pair's_order": {"agree": 1, "disagree": 0}, "mean_difference": -0.24, "mean_absolute_difference_as_percent_of_the_mean_size": 0.1, "mean_absolute_difference_in_changes_between_members_as_percent_of_their_mean_size": 21.1}, "PBEsol against r²SCAN": {"on_each_member's_sign": {"agree": 2, "disagree": 0}, "on_each_pair's_order": {"agree": 1, "disagree": 0}, "mean_difference": -0.11, "mean_absolute_difference_as_percent_of_the_mean_size": 0.0, "mean_absolute_difference_in_changes_between_members_as_percent_of_their_mean_size": 21.1}}}, {"quantity": "shift from free CF3COOH's C bonded to 2 O and C, in eV", "methods_and_checks": ["Plane-wave PAW DFT in VASP 6.6.1, as the difference of total energies with and without a core hole, corrected on a surface for the hole's periodic images. Each functional takes the same structure, which r²SCAN+rVV10 in our DFT code relaxed, mostly from a learned potential's proposal. Each element's binding energies are tied to one measured line, so the functionals' agreement on their size shows little, and it's their changes between members that test them. The runs have a frozen core, and on our test molecules r²SCAN's 2p shifts of Al, Si, P and S were on average 6 to 7% larger than all-electron PySCF's, by up to 0.6 eV, and some metals' were off by as large a share or more. A small shift whose initial- and final-state parts nearly cancel can be off by a larger one. A member with unlike atoms of an element gives the sort that its note names. Unless the quantity names an element, that atom can be of another element from one member to the next, as the one that binds comes first. Outside metals each face has its own zero, its vacuum level, so a change of binding energy between faces includes that of their potentials, and spectra wouldn't show it as it stands. Members can differ in their site and coverage, and their own records have the known errors."], "members": [{"member": "Mo(110), with half a layer of O in threefold hollows (2×1)", "note": "1s of C in C2F3O2, bonded to 2 O and C; counted from free CF3COOH's C bonded to 2 O and C; its sort is unchecked against measurements", "r²SCAN": -3.83, "RPBE": -3.89, "PBEsol": -3.74}, {"member": "bare TiN(100)", "note": "1s of C in C2F3O2, bonded to 2 O and C; counted from free CF3COOH's C bonded to 2 O and C; its sort is unchecked against measurements", "r²SCAN": -6.02, "RPBE": -5.94, "PBEsol": -5.75}, {"member": "Si(100)-(2×1), with one H on each dimer atom", "note": "1s of C in C2HF3O2, bonded to 2 O and C, and to Si of the surface; counted from free CF3COOH's C bonded to 2 O and C", "r²SCAN": -3.88, "HSE06": -4.03, "PBEsol": -3.76}, {"member": "β-Si₃N₄(0001) with 6.0 NH₂ and 6.0 NH per nm²", "note": "1s of C in C2F3O2 (which has no bond to the surface), bonded to 2 O and C; counted from free CF3COOH's C bonded to 2 O and C; its own record has a doubt; its sort is unchecked against measurements. Its energy was slow to settle, probably as electrons drifted into a level that the hole pulls down, so every functional's value may include some or all of that transfer. Its values, but for PBEsol's, are from a second start, which stops sooner, with less transfer of electrons, and where a transfer is real the first may be the better.", "r²SCAN": -4.01, "HSE06": -4.04, "PBEsol": -4.01}, {"member": "hydroxylated monoclinic HfO₂(-111), with 2.3 terminal OH and 2.3 bridging OH per nm²", "note": "1s of C in C2F3O2, bonded to 2 O and C; counted from free CF3COOH's C bonded to 2 O and C; its own record has a doubt; its sort is unchecked against measurements. Its energy was slow to settle, probably as electrons drifted into a level that the hole pulls down, so every functional's value may include some or all of that transfer.", "r²SCAN": -2.1, "HSE06": -1.97, "PBEsol": -2.19}, {"member": "α-cristobalite SiO₂(101) with 2.4 OSiMe₃ and 2.4 OH per nm²", "note": "1s of C in C2HF3O2, bonded to 2 O and C, and to C of the surface; counted from free CF3COOH's C bonded to 2 O and C; its sort is unchecked against measurements", "r²SCAN": -2.78, "HSE06": -2.89, "PBEsol": -2.71}], "agreement": {"margin": 0.1, "all methods": {"on_each_member's_sign": {"agree": 6, "disagree": 0}, "on_each_pair's_order": {"agree": 13, "disagree": 0, "too_close_to_tell": 2}}, "PBEsol against r²SCAN": {"on_each_member's_sign": {"agree": 6, "disagree": 0}, "on_each_pair's_order": {"agree": 14, "disagree": 0, "too_close_to_tell": 1}, "mean_difference": 0.0767, "mean_absolute_difference_as_percent_of_the_mean_size": 2.8, "mean_absolute_difference_in_changes_between_members_as_percent_of_their_mean_size": 9.3}, "HSE06 against r²SCAN": {"on_each_member's_sign": {"agree": 4, "disagree": 0}, "on_each_pair's_order": {"agree": 5, "disagree": 0, "too_close_to_tell": 1}, "mean_difference": -0.04, "mean_absolute_difference_as_percent_of_the_mean_size": 3.3, "mean_absolute_difference_in_changes_between_members_as_percent_of_their_mean_size": 13.5}, "RPBE against r²SCAN": {"on_each_member's_sign": {"agree": 2, "disagree": 0}, "on_each_pair's_order": {"agree": 1, "disagree": 0}, "mean_difference": 0.01, "mean_absolute_difference_as_percent_of_the_mean_size": 1.4, "mean_absolute_difference_in_changes_between_members_as_percent_of_their_mean_size": 6.4}}}, {"quantity": "shift from free CF3COOH's C bonded to 3 F and C, in eV", "methods_and_checks": ["Plane-wave PAW DFT in VASP 6.6.1, as the difference of total energies with and without a core hole, corrected on a surface for the hole's periodic images. Each functional takes the same structure, which r²SCAN+rVV10 in our DFT code relaxed, mostly from a learned potential's proposal. Each element's binding energies are tied to one measured line, so the functionals' agreement on their size shows little, and it's their changes between members that test them. The runs have a frozen core, and on our test molecules r²SCAN's 2p shifts of Al, Si, P and S were on average 6 to 7% larger than all-electron PySCF's, by up to 0.6 eV, and some metals' were off by as large a share or more. A small shift whose initial- and final-state parts nearly cancel can be off by a larger one. A member with unlike atoms of an element gives the sort that its note names. Unless the quantity names an element, that atom can be of another element from one member to the next, as the one that binds comes first. Outside metals each face has its own zero, its vacuum level, so a change of binding energy between faces includes that of their potentials, and spectra wouldn't show it as it stands. Members can differ in their site and coverage, and their own records have the known errors."], "members": [{"member": "Mo(110), with half a layer of O in threefold hollows (2×1)", "note": "1s of C in C2F3O2, bonded to 3 F and C; counted from free CF3COOH's C bonded to 3 F and C; its sort is unchecked against measurements", "r²SCAN": -2.07, "RPBE": -2.16, "PBEsol": -2.07}, {"member": "bare TiN(100)", "note": "1s of C in C2F3O2, bonded to 3 F and C; counted from free CF3COOH's C bonded to 3 F and C; its own record has a doubt; its sort is unchecked against measurements", "r²SCAN": -3.84, "RPBE": -3.9, "PBEsol": -3.78}, {"member": "Si(100)-(2×1), with one H on each dimer atom", "note": "1s of C in C2HF3O2, bonded to 3 F and C; counted from free CF3COOH's C bonded to 3 F and C; its own record has a doubt. Its energy was slow to settle, probably as electrons drifted into a level that the hole pulls down, so every functional's value may include some or all of that transfer.", "r²SCAN": -2.35, "HSE06": -2.38, "PBEsol": -2.32}, {"member": "β-Si₃N₄(0001) with 6.0 NH₂ and 6.0 NH per nm²", "note": "1s of C in C2F3O2 (which has no bond to the surface), bonded to 3 F and C; counted from free CF3COOH's C bonded to 3 F and C; its sort is unchecked against measurements", "r²SCAN": -3.14, "HSE06": -3.11, "PBEsol": -3.11}, {"member": "hydroxylated monoclinic HfO₂(-111), with 2.3 terminal OH and 2.3 bridging OH per nm²", "note": "1s of C in C2F3O2, bonded to 3 F and C; counted from free CF3COOH's C bonded to 3 F and C; its sort is unchecked against measurements", "r²SCAN": -1.43, "HSE06": -1.38, "PBEsol": -1.47}, {"member": "α-cristobalite SiO₂(101) with 2.4 OSiMe₃ and 2.4 OH per nm²", "note": "1s of C in C2HF3O2, bonded to 3 F and C; counted from free CF3COOH's C bonded to 3 F and C; its sort is unchecked against measurements", "HSE06": -2.04}]}, {"quantity": "shift from the substrate's own line, of a surface atom that the species has changed, in eV", "methods_and_checks": ["Plane-wave PAW DFT in VASP 6.6.1, as the difference of total energies with and without a core hole, corrected on a surface for the hole's periodic images. Each functional takes the same structure, which r²SCAN+rVV10 in our DFT code relaxed, mostly from a learned potential's proposal. Each element's binding energies are tied to one measured line, so the functionals' agreement on their size shows little, and it's their changes between members that test them. The runs have a frozen core, and on our test molecules r²SCAN's 2p shifts of Al, Si, P and S were on average 6 to 7% larger than all-electron PySCF's, by up to 0.6 eV, and some metals' were off by as large a share or more. A small shift whose initial- and final-state parts nearly cancel can be off by a larger one. A member with unlike atoms of an element gives the sort that its note names. Unless the quantity names an element, that atom can be of another element from one member to the next, as the one that binds comes first. Outside metals each face has its own zero, its vacuum level, so a change of binding energy between faces includes that of their potentials, and spectra wouldn't show it as it stands. Members can differ in their site and coverage, and their own records have the known errors."], "members": [{"member": "Mo(110), with half a layer of O in threefold hollows (2×1)", "note": "3d5/2 of surface Mo bonded to O and 10 Mo, and to O of the species; its sort is unchecked against measurements", "r²SCAN": 0.34, "RPBE": 0.3, "PBEsol": 0.3}, {"member": "bare TiN(100)", "note": "2p3/2 of surface Ti bonded to 5 N, and to O of the species; its sort is unchecked against measurements", "r²SCAN": 0.22, "RPBE": 0.18, "PBEsol": 0.18}, {"member": "Si(100)-(2×1), with one H on each dimer atom", "note": "2p3/2 of surface Si bonded to H and 2 Si, and to O of the species", "r²SCAN": 1.25, "HSE06": 1.24, "PBEsol": 1.1}, {"member": "β-Si₃N₄(0001) with 6.0 NH₂ and 6.0 NH per nm²", "note": "1s of surface N bonded to 3 H and Si; its sort is unchecked against measurements", "r²SCAN": 3.86, "HSE06": 3.89, "PBEsol": 3.61}, {"member": "hydroxylated monoclinic HfO₂(-111), with 2.3 terminal OH and 2.3 bridging OH per nm²", "note": "4f7/2 of surface Hf bonded to 6 O, and to O of the species; its sort is unchecked against measurements", "r²SCAN": 0.16, "HSE06": 0.17, "PBEsol": 0.14}, {"member": "α-cristobalite SiO₂(101) with 2.4 OSiMe₃ and 2.4 OH per nm²", "note": "2p3/2 of surface Si bonded to O and 2 C, and to O of the species; its sort is unchecked against measurements", "r²SCAN": -1.37, "HSE06": -1.37, "PBEsol": -1.24}], "agreement": {"margin": 0.1, "all methods": {"on_each_member's_sign": {"agree": 6, "disagree": 0}, "on_each_pair's_order": {"agree": 14, "disagree": 0, "too_close_to_tell": 1}}, "PBEsol against r²SCAN": {"on_each_member's_sign": {"agree": 6, "disagree": 0}, "on_each_pair's_order": {"agree": 14, "disagree": 0, "too_close_to_tell": 1}, "mean_difference": -0.0617, "mean_absolute_difference_as_percent_of_the_mean_size": 8.8, "mean_absolute_difference_in_changes_between_members_as_percent_of_their_mean_size": 7.8}, "HSE06 against r²SCAN": {"on_each_member's_sign": {"agree": 4, "disagree": 0}, "on_each_pair's_order": {"agree": 6, "disagree": 0}, "mean_difference": 0.0075, "mean_absolute_difference_as_percent_of_the_mean_size": 0.8, "mean_absolute_difference_in_changes_between_members_as_percent_of_their_mean_size": 0.8}, "RPBE against r²SCAN": {"on_each_member's_sign": {"agree": 2, "disagree": 0}, "on_each_pair's_order": {"agree": 1, "disagree": 0}, "mean_difference": -0.04, "mean_absolute_difference_as_percent_of_the_mean_size": 14.3, "mean_absolute_difference_in_changes_between_members_as_percent_of_their_mean_size": 0.0}}}, {"quantity": "O 1s binding energy from the clean face's vacuum level, in eV", "methods_and_checks": ["Plane-wave PAW DFT in VASP 6.6.1, as the difference of total energies with and without a core hole, corrected on a surface for the hole's periodic images. Each functional takes the same structure, which r²SCAN+rVV10 in our DFT code relaxed, mostly from a learned potential's proposal. Each element's binding energies are tied to one measured line, so the functionals' agreement on their size shows little, and it's their changes between members that test them. The runs have a frozen core, and on our test molecules r²SCAN's 2p shifts of Al, Si, P and S were on average 6 to 7% larger than all-electron PySCF's, by up to 0.6 eV, and some metals' were off by as large a share or more. A small shift whose initial- and final-state parts nearly cancel can be off by a larger one. A member with unlike atoms of an element gives the sort that its note names. Unless the quantity names an element, that atom can be of another element from one member to the next, as the one that binds comes first. Outside metals each face has its own zero, its vacuum level, so a change of binding energy between faces includes that of their potentials, and spectra wouldn't show it as it stands. Members can differ in their site and coverage, and their own records have the known errors."], "members": [{"member": "Si(100)-(2×1), with one H on each dimer atom", "note": "1s of O in C2HF3O2, bonded to C, and to Si of the surface", "r²SCAN": 536.78, "HSE06": 536.72, "PBEsol": 536.8}, {"member": "β-Si₃N₄(0001) with 6.0 NH₂ and 6.0 NH per nm²", "note": "1s of O in C2F3O2 (which has no bond to the surface), bonded to C; its sort is unchecked against measurements", "r²SCAN": 535.19, "HSE06": 535.14, "PBEsol": 535.26}, {"member": "hydroxylated monoclinic HfO₂(-111), with 2.3 terminal OH and 2.3 bridging OH per nm²", "note": "1s of O in C2F3O2, bonded to C, and to Hf of the surface; its sort is unchecked against measurements", "r²SCAN": 537.7, "HSE06": 537.69, "PBEsol": 537.66}, {"member": "α-cristobalite SiO₂(101) with 2.4 OSiMe₃ and 2.4 OH per nm²", "note": "1s of O in C2HF3O2, bonded to C, and to Si of the surface; its sort is unchecked against measurements", "r²SCAN": 537.13, "HSE06": 537.11, "PBEsol": 537.13}], "agreement": {"margin": 0.1, "all methods": {"on_each_member's_sign": {"agree": 4, "disagree": 0}, "on_each_pair's_order": {"agree": 6, "disagree": 0}}, "HSE06 against r²SCAN": {"on_each_member's_sign": {"agree": 4, "disagree": 0}, "on_each_pair's_order": {"agree": 6, "disagree": 0}, "mean_difference": -0.035, "mean_absolute_difference_as_percent_of_the_mean_size": 0.0, "mean_absolute_difference_in_changes_between_members_as_percent_of_their_mean_size": 2.3}, "PBEsol against r²SCAN": {"on_each_member's_sign": {"agree": 4, "disagree": 0}, "on_each_pair's_order": {"agree": 6, "disagree": 0}, "mean_difference": 0.0125, "mean_absolute_difference_as_percent_of_the_mean_size": 0.0, "mean_absolute_difference_in_changes_between_members_as_percent_of_their_mean_size": 4.4}}}, {"quantity": "C 1s binding energy from the clean face's vacuum level, in eV", "methods_and_checks": ["Plane-wave PAW DFT in VASP 6.6.1, as the difference of total energies with and without a core hole, corrected on a surface for the hole's periodic images. Each functional takes the same structure, which r²SCAN+rVV10 in our DFT code relaxed, mostly from a learned potential's proposal. Each element's binding energies are tied to one measured line, so the functionals' agreement on their size shows little, and it's their changes between members that test them. The runs have a frozen core, and on our test molecules r²SCAN's 2p shifts of Al, Si, P and S were on average 6 to 7% larger than all-electron PySCF's, by up to 0.6 eV, and some metals' were off by as large a share or more. A small shift whose initial- and final-state parts nearly cancel can be off by a larger one. A member with unlike atoms of an element gives the sort that its note names. Unless the quantity names an element, that atom can be of another element from one member to the next, as the one that binds comes first. Outside metals each face has its own zero, its vacuum level, so a change of binding energy between faces includes that of their potentials, and spectra wouldn't show it as it stands. Members can differ in their site and coverage, and their own records have the known errors."], "members": [{"member": "Si(100)-(2×1), with one H on each dimer atom", "note": "1s of C in C2HF3O2, bonded to 2 O and C, and to Si of the surface", "r²SCAN": 292.52, "HSE06": 292.62, "PBEsol": 292.48}, {"member": "β-Si₃N₄(0001) with 6.0 NH₂ and 6.0 NH per nm²", "note": "1s of C in C2F3O2 (which has no bond to the surface), bonded to 2 O and C; its own record has a doubt; its sort is unchecked against measurements. Its energy was slow to settle, probably as electrons drifted into a level that the hole pulls down, so every functional's value may include some or all of that transfer. Its values, but for PBEsol's, are from a second start, which stops sooner, with less transfer of electrons, and where a transfer is real the first may be the better.", "r²SCAN": 292.39, "HSE06": 292.61, "PBEsol": 292.24}, {"member": "hydroxylated monoclinic HfO₂(-111), with 2.3 terminal OH and 2.3 bridging OH per nm²", "note": "1s of C in C2F3O2, bonded to 2 O and C; its own record has a doubt; its sort is unchecked against measurements. Its energy was slow to settle, probably as electrons drifted into a level that the hole pulls down, so every functional's value may include some or all of that transfer.", "r²SCAN": 294.29, "HSE06": 294.68, "PBEsol": 294.05}, {"member": "α-cristobalite SiO₂(101) with 2.4 OSiMe₃ and 2.4 OH per nm²", "note": "1s of C in C2HF3O2, bonded to 2 O and C, and to C of the surface; its sort is unchecked against measurements", "r²SCAN": 293.62, "HSE06": 293.76, "PBEsol": 293.53}], "agreement": {"margin": 0.1, "all methods": {"on_each_member's_sign": {"agree": 4, "disagree": 0}, "on_each_pair's_order": {"agree": 5, "disagree": 0, "too_close_to_tell": 1}}, "HSE06 against r²SCAN": {"on_each_member's_sign": {"agree": 4, "disagree": 0}, "on_each_pair's_order": {"agree": 5, "disagree": 0, "too_close_to_tell": 1}, "mean_difference": 0.213, "mean_absolute_difference_as_percent_of_the_mean_size": 0.1, "mean_absolute_difference_in_changes_between_members_as_percent_of_their_mean_size": 14.0}, "PBEsol against r²SCAN": {"on_each_member's_sign": {"agree": 4, "disagree": 0}, "on_each_pair's_order": {"agree": 6, "disagree": 0}, "mean_difference": -0.13, "mean_absolute_difference_as_percent_of_the_mean_size": 0.0, "mean_absolute_difference_in_changes_between_members_as_percent_of_their_mean_size": 9.7}}}, {"quantity": "F 1s binding energy from the clean face's vacuum level, in eV", "methods_and_checks": ["Plane-wave PAW DFT in VASP 6.6.1, as the difference of total energies with and without a core hole, corrected on a surface for the hole's periodic images. Each functional takes the same structure, which r²SCAN+rVV10 in our DFT code relaxed, mostly from a learned potential's proposal. Each element's binding energies are tied to one measured line, so the functionals' agreement on their size shows little, and it's their changes between members that test them. The runs have a frozen core, and on our test molecules r²SCAN's 2p shifts of Al, Si, P and S were on average 6 to 7% larger than all-electron PySCF's, by up to 0.6 eV, and some metals' were off by as large a share or more. A small shift whose initial- and final-state parts nearly cancel can be off by a larger one. A member with unlike atoms of an element gives the sort that its note names. Unless the quantity names an element, that atom can be of another element from one member to the next, as the one that binds comes first. Outside metals each face has its own zero, its vacuum level, so a change of binding energy between faces includes that of their potentials, and spectra wouldn't show it as it stands. Members can differ in their site and coverage, and their own records have the known errors."], "members": [{"member": "Si(100)-(2×1), with one H on each dimer atom", "note": "1s of F in C2HF3O2, bonded to C", "r²SCAN": 692.72, "HSE06": 692.7, "PBEsol": 692.67}, {"member": "β-Si₃N₄(0001) with 6.0 NH₂ and 6.0 NH per nm²", "note": "1s of F in C2F3O2 (which has no bond to the surface), bonded to C; its sort is unchecked against measurements", "r²SCAN": 692.05, "HSE06": 692.08, "PBEsol": 692.02}, {"member": "hydroxylated monoclinic HfO₂(-111), with 2.3 terminal OH and 2.3 bridging OH per nm²", "note": "1s of F in C2F3O2, bonded to C; its sort is unchecked against measurements", "r²SCAN": 693.55, "HSE06": 693.62, "PBEsol": 693.47}, {"member": "α-cristobalite SiO₂(101) with 2.4 OSiMe₃ and 2.4 OH per nm²", "note": "1s of F in C2HF3O2, bonded to C; its sort is unchecked against measurements", "r²SCAN": 693.03, "HSE06": 693.03, "PBEsol": 692.97}], "agreement": {"margin": 0.1, "all methods": {"on_each_member's_sign": {"agree": 4, "disagree": 0}, "on_each_pair's_order": {"agree": 6, "disagree": 0}}, "HSE06 against r²SCAN": {"on_each_member's_sign": {"agree": 4, "disagree": 0}, "on_each_pair's_order": {"agree": 6, "disagree": 0}, "mean_difference": 0.02, "mean_absolute_difference_as_percent_of_the_mean_size": 0.0, "mean_absolute_difference_in_changes_between_members_as_percent_of_their_mean_size": 6.2}, "PBEsol against r²SCAN": {"on_each_member's_sign": {"agree": 4, "disagree": 0}, "on_each_pair's_order": {"agree": 6, "disagree": 0}, "mean_difference": -0.055, "mean_absolute_difference_as_percent_of_the_mean_size": 0.0, "mean_absolute_difference_in_changes_between_members_as_percent_of_their_mean_size": 3.3}}}, {"quantity": "shift from free CF3COOH's O bonded to H and C, in eV", "methods_and_checks": ["Plane-wave PAW DFT in VASP 6.6.1, as the difference of total energies with and without a core hole, corrected on a surface for the hole's periodic images. Each functional takes the same structure, which r²SCAN+rVV10 in our DFT code relaxed, mostly from a learned potential's proposal. Each element's binding energies are tied to one measured line, so the functionals' agreement on their size shows little, and it's their changes between members that test them. The runs have a frozen core, and on our test molecules r²SCAN's 2p shifts of Al, Si, P and S were on average 6 to 7% larger than all-electron PySCF's, by up to 0.6 eV, and some metals' were off by as large a share or more. A small shift whose initial- and final-state parts nearly cancel can be off by a larger one. A member with unlike atoms of an element gives the sort that its note names. Unless the quantity names an element, that atom can be of another element from one member to the next, as the one that binds comes first. Outside metals each face has its own zero, its vacuum level, so a change of binding energy between faces includes that of their potentials, and spectra wouldn't show it as it stands. Members can differ in their site and coverage, and their own records have the known errors."], "members": [{"member": "Si(100)-(2×1), with one H on each dimer atom", "note": "1s of O in C2HF3O2, bonded to H and C; counted from free CF3COOH's O bonded to H and C", "r²SCAN": -3.36, "HSE06": -3.4, "PBEsol": -3.35}, {"member": "α-cristobalite SiO₂(101) with 2.4 OSiMe₃ and 2.4 OH per nm²", "note": "1s of O in C2HF3O2, bonded to H and C; counted from free CF3COOH's O bonded to H and C; its sort is unchecked against measurements", "r²SCAN": -2.95, "HSE06": -2.95, "PBEsol": -2.96}], "agreement": {"margin": 0.1, "all methods": {"on_each_member's_sign": {"agree": 2, "disagree": 0}, "on_each_pair's_order": {"agree": 1, "disagree": 0}}, "HSE06 against r²SCAN": {"on_each_member's_sign": {"agree": 2, "disagree": 0}, "on_each_pair's_order": {"agree": 1, "disagree": 0}, "mean_difference": -0.02, "mean_absolute_difference_as_percent_of_the_mean_size": 0.6, "mean_absolute_difference_in_changes_between_members_as_percent_of_their_mean_size": 9.8}, "PBEsol against r²SCAN": {"on_each_member's_sign": {"agree": 2, "disagree": 0}, "on_each_pair's_order": {"agree": 1, "disagree": 0}, "mean_difference": 0.0, "mean_absolute_difference_as_percent_of_the_mean_size": 0.3, "mean_absolute_difference_in_changes_between_members_as_percent_of_their_mean_size": 4.9}}}]}